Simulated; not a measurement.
{"formula": "VCuSn4", "space_group": "P4/mcc", "property": "orbital make-up of the electronic states", "method": {"name": "r²SCAN, with Löwdin's projections of the states", "program": "our DFT code", "known_error": "In our tests on 61 crystals, our DFT code and VASP agreed within 0.05 eV on a centre and 1 point on a share nine times in ten, but another choice of orbitals often changes a share by 10 to 60% of itself, and typically moves a centre by 0.1 eV, or by 0.3 for an early metal's d and 0.7 for a metal's p."}, "notes": ["Our DFT code projects the states on free atoms' orbitals, made orthogonal by Löwdin's method, and our own script averages over energy, so counts and shares are approximate.", "A shell's centre is the mean energy of the middle 80% of its filled states, over all its element's atoms, and its marks are the means around their 10% and 90% points. Its count includes its share of the bonds, so a formally empty shell has one too.", "Energies are from the Fermi level, and states are counted down to −12 eV, or −17 for V 3d, Sn 5s and Sn 5p. A shell may have gaps between its marks, so its centre is a mean and needn't be a level. Weight in a distant band can pull a mark far out, and the centre too.", "Densities of states are of both spins, and are converged to about 5%, except beside narrow peaks and in dips. Those at the Fermi level are averaged over about 0.1 eV, so beside a steep edge they take in its tail.", "The rest of the states lies in shells that aren't named, such as most elements' outer s, or in no orbital, as between the atoms. Most metals' empty p shells aren't projected on, so their neighbours' counts and shares take in part of that weight.", "These states are calculated without spin–orbit coupling, which would split Sn 5p.", "The remaining notes are on the crystal's structure and ground state.", "r²SCAN puts grey tin, the reference for Sn, about 0.1 eV per atom too far below white tin, the metal (against the real difference in Mehl et al., arXiv:2010.07168). So a metal's formation energy can be about 0.1 eV too high for each Sn atom, as our fit to measured intermetallics also finds, with a wide scatter. That changes its energy above the hull only where elemental Sn is a competing phase."], "caution": "The crystal's structure or ground state is in some doubt; see the notes after the results.", "structure": {"cell": {"a": 6.735, "c": 5.432}, "sites": [["V", "2a", 0, 0, 0.25], ["Cu", "2c", 0.5, 0.5, 0.25], ["Sn", "8m", 0.1568, 0.337, 0]], "relaxed_in": "r²SCAN", "starting_structure": "a calculated one from the Alexandria database"}, "values": {"filled_shells": {"V 3d": {"electrons_per_atom": 4.0, "centre_eV": -1.57, "lower_mark_eV": -4.1, "upper_mark_eV": -0.4}, "Cu 3d": {"electrons_per_atom": 9.7, "centre_eV": -3.5, "lower_mark_eV": -4.3, "upper_mark_eV": -2.6}, "Sn 5s": {"electrons_per_atom": 1.6, "centre_eV": -7.07, "lower_mark_eV": -10.3, "upper_mark_eV": -2.3}, "Sn 5p": {"electrons_per_atom": 2.6, "centre_eV": -3.48, "lower_mark_eV": -8.5, "upper_mark_eV": -0.8}}, "states_at_the_fermi_level_per_eV_per_atom": 0.52, "mean_states_per_eV_per_atom_in_ranges_from_the_fermi_level": {"−1.5 to 0 eV": 0.61, "−0.3 to 0 eV": 0.43, "0 to 0.3 eV": 0.42, "0 to 1.5 eV": 0.53}, "shares_at_the_fermi_level_percent": {"Sn 5p": 43, "V 3d": 34, "Sn 5s": 13, "Cu 3d": 5, "the rest": 5}, "states_at_the_fermi_level_per_eV_per_atom_of_its_element": {"V 3d": 1.07, "Cu 3d": 0.14, "Sn 5s": 0.1, "Sn 5p": 0.34}}, "ground_state": {"method": "r²SCAN", "program": "our DFT code", "energy_above_hull_meV_per_atom": 115, "magnetic_order": "antiferromagnetic"}, "notes_on_the_results": {"notes": ["Within 1.5 eV of the Fermi level the density of states, per eV and atom and averaged over about 0.1 eV, is highest (0.90) at −1.20 eV. Within 1.5 eV of the Fermi level it is lowest (0.31) at +0.25 eV.", "The remaining notes are on the crystal's structure and ground state.", "Only some starts reach its moments, and DFT often gives such a metal moments that the real one lacks, so this one's may not be real."]}, "run_times": {"this_property": ["Our DFT code, r²SCAN single point with density of states, 2 runs (12 atoms, 1,200-point k-mesh for the density of states, spin-polarised): 2.0 min (252 k-points) and 3.1 min (640 k-points) on 16 vCPUs (AMD EPYC)."]}}